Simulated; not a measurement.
{"material": "WIr₃ on AlGaN₂(0001)", "family": "contacts to nitride semiconductors", "design": {"semiconductor": "AlGaN2", "face": "(0001)", "contact": "WIr3"}, "name": "WIr₃ on AlGaN₂(0001)", "semiconductor": "AlGaN2", "semiconductor_face": "(0001)", "contact": "WIr3", "contact_structure": "relaxed from COD 1538094", "contact_space_group": "P6_3/mmc", "spin": "none, so any magnetic order is left out", "terminating_element": null, "segregated_element": null, "method": "Periodic cells of alternating semiconductor and contact, each with two interfaces and its own orientation of the contact, which takes the strain. The learned potential PET-MAD chose each cell's endings and arrangement. Our DFT code then relaxed all but the semiconductor's middle in r²SCAN (PAW, 480 eV). A barrier joins r²SCAN's Fermi level to the bulk's HSE06 band edges through the electrostatic potential in that middle, with spin–orbit coupling in the valence edge. It is the named face's, and the interface energy is the mean of that face's and the opposite one's. The interface energy is against the bulk semiconductor and the strained contact, whose strain energy is the learned potential's, at the chemical potentials given, which are in the middle of any range that is left free, and against the pure element for any added atoms. That with no reservoir has each cell at the potentials that favour it least, of those that the two crystals allow with the difference between the two mixed elements held as given. A relaxation has settled once its forces are under 0.12 eV/Å and the next step promises under 0.03 eV, or once they are under 0.35 eV/Å and two steps have gained under 0.03 eV.", "check_against_measurements": {"summary": "This method failed its comparison with measurements on such contacts. Against published electron barriers of 13 contacts on GaN and AlN, it was 1.16 eV off (root mean square), though studies of n-type and p-type layers differ by more than that among themselves. Within one study, the difference between two contacts was 1.00 eV off, which is worse than the 0.42 eV of predicting none. AlGaN₂, BN, most compounds and interface energies are unchecked. That comparison came before the search was made to favour stoichiometric faces, and a rerun of most of its cases was still worse than predicting none. The calculated gaps of GaN and AlN are 3.15 and 5.61 eV, against a measured 3.43 (Liu et al., MRS Proceedings) and 6.02 (Physical Review B 82, 075208, 2010). So these values are this method's, and aren't known to be a real contact's.", "properties": {}}, "notes": ["with one cell, the barrier is that of the arrangement found, and another search could give a different one", "across this face the ordered alloy is a stack of pure planes, and each face is tried with only three of its four endings, so which parent compound's layer the contact meets, and a surplus of up to a plane, needn't be a preference", "on this polar face the barrier is rough, as the potential's slope in the semiconductor's middle is followed in a straight line to the face", "every interface is clean and at 0 K; the search lets the outer 3 to 4 Å of each crystal mix, which for a reactive metal can take up most or all of the contact, as that may be only 11 Å thick", "the search is short and can miss the lowest arrangement, and the barriers have no image lowering or band bending", "the k-mesh is shifted to leave out the zone's centre, so states at a band's very edge aren't sampled; a negative barrier means that the Fermi level lies in the band, and its size is rough", "VASP supplied the band edges' small steps from the k-mesh to the true extrema, and the spin–orbit shift", "the two mixed elements' chemical potentials differ as the energies of formation of AlN and GaN do, or as nearly as the contact allows", "in choosing the cells, any more or less N than a stoichiometric face has was priced at whichever end of the semiconductor's range of chemical potentials favours it least", "AlGaN₂ is an ordered crystal, which stands for the alloy with equal parts", "the search could add or remove outer atoms, so the element that meets the contact needn't be the one that usually ends this face"], "electron_barrier_eV": 2.33, "hole_barrier_eV": 1.85, "hse06_band_gap_eV": 4.18, "interface_energy_J_per_m2": 1.77, "interface_energy_with_no_reservoir_J_per_m2": 2.17, "values_are": "means over the cells", "cells_without_a_result": 0, "barrier_standard_error_eV": 0.27, "barrier_standard_error_is": "from the 0.27 eV by which such a contact's cells usually scatter", "chemical_potentials_against_the_elements_eV": {"Al": -2.6, "Ga": -0.65, "N": -0.65, "W": -0.73, "Ir": -0.24}, "cells": [{"contact_face": "(0001)", "contact_strains_percent": [-1.1, -1.1], "area_angstrom2": 25.7, "formula": "Al12Ga14Ir21N24W7", "electron_barrier_eV": 2.33, "hole_barrier_eV": 1.85, "interface_energy_J_per_m2": 1.77, "rough_electron_barrier_at_the_opposite_face_eV": 2.66, "k_mesh": [6, 6, 1], "largest_force_eV_per_angstrom": 0.092, "relaxation_settled": true, "thickest_mixed_layer_angstrom": 0.0, "contact_atoms": 28, "contact_atoms_over_3.6_angstrom_from_the_semiconductors": 21, "structure_from_the_learned_potential": {"lattice_angstrom": [[0.0, 5.448, 0.0], [-4.718, -2.724, 0.0], [0.0, -1.823, 38.068]], "species": ["W", "Ir", "Ir", "Ir", "W", "Ir", "Ir", "Ir", "Ga", "Ga", "N", "N", "N", "Al", "Al", "Al", "N", "N", "N", "Ga", "Ga", "Ga", "N", "N", "N", "Al", "Al", "Al", "N", "N", "N", "Ga", "Ga", "Ga", "N", "N", "N", "Al", "Al", "Al", "N", "N", "N", "Ga", "Ga", "Ga", "N", "N", "N", "Al", "Al", "Al", "N", "N", "N", "Ga", "Ga", "Ga", "W", "Ir", "Ir", "Ir", "Ir", "Ir", "Ir", "W", "Ir", "Ir", "Ir", "W", "Ir", "Ir", "Ir", "W", "Ir", "Ir", "Ir", "W"], "cartesian_positions_angstrom": [[-3.15, 1.818, -13.996], [-0.791, 3.176, -13.953], [-3.155, -0.91, -13.953], [-0.791, 0.452, -13.953], [-0.002, 1.813, -11.832], [-0.007, 4.536, -11.727], [-2.364, 3.178, -11.725], [-2.36, 0.453, -11.726], [-3.151, 1.812, -9.798], [-1.577, -0.913, -9.76], [-3.145, 1.814, -7.908], [-1.572, 4.538, -7.887], [-0.0, 1.814, -7.846], [-3.198, -0.027, -7.316], [-1.525, 2.69, -7.317], [-4.713, -2.668, -7.317], [-3.136, 0.008, -5.423], [0.0, -0.013, -5.423], [-1.586, 2.73, -5.423], [-4.719, -0.907, -4.778], [-1.573, 4.54, -4.756], [-3.146, 1.816, -4.753], [-4.718, -0.908, -2.798], [-1.573, 4.54, -2.798], [-3.145, 1.816, -2.798], [-3.145, 0.0, -2.226], [0.0, 0.0, -2.226], [-1.573, 2.724, -2.226], [-3.145, 0.0, -0.334], [0.0, 0.0, -0.334], [-1.573, 2.724, -0.334], [-4.718, -0.908, 0.334], [-1.573, 4.54, 0.334], [-3.145, 1.816, 0.334], [-4.718, -0.908, 2.3], [-1.573, 4.54, 2.3], [-3.145, 1.816, 2.3], [-3.145, 0.0, 2.872], [0.0, 0.0, 2.872], [-1.573, 2.724, 2.872], [-3.146, 0.001, 4.771], [-0.001, 0.001, 4.763], [-1.574, 2.725, 4.768], [-4.721, -0.911, 5.43], [-1.569, 4.542, 5.43], [-3.149, 1.821, 5.43], [-0.003, 1.808, 7.395], [-3.151, 1.824, 7.395], [-1.563, 4.542, 7.395], [-3.145, 0.001, 7.942], [-1.573, 2.725, 7.96], [0.0, 0.001, 7.989], [-3.146, 0.002, 9.811], [-1.574, 2.726, 9.85], [-4.72, -2.723, 9.928], [-4.702, -0.872, 10.57], [-1.612, -0.91, 10.571], [-3.124, 1.786, 10.57], [-4.72, 2.717, 13.046], [-2.377, 1.354, 13.01], [-2.347, -1.354, 13.011], [-4.712, -0.029, 13.012], [-3.152, 2.714, 15.202], [-0.788, 4.078, 15.201], [-0.787, 1.352, 15.204], [-3.147, -0.007, 15.159], [-2.357, 1.355, 17.423], [-2.361, 4.074, 17.424], [-0.008, 2.72, 17.424], [-4.72, 2.717, 17.442], [-0.79, 1.361, 19.648], [-0.795, 4.072, 19.648], [-3.144, 2.714, 19.648], [-3.148, -0.006, 19.642], [-2.36, 1.358, 21.871], [-2.36, 4.076, 21.873], [-0.01, 2.718, 21.874], [-4.722, 2.718, 21.854]]}, "structure_relaxed_in_r2scan": {"lattice_angstrom": [[0.0, 5.448, 0.0], [-4.718, -2.724, 0.0], [0.001, -1.818, 37.974]], "species": ["W", "Ir", "Ir", "Ir", "W", "Ir", "Ir", "Ir", "Ga", "Ga", "N", "N", "N", "Al", "Al", "Al", "N", "N", "N", "Ga", "Ga", "Ga", "N", "N", "N", "Al", "Al", "Al", "N", "N", "N", "Ga", "Ga", "Ga", "N", "N", "N", "Al", "Al", "Al", "N", "N", "N", "Ga", "Ga", "Ga", "N", "N", "N", "Al", "Al", "Al", "N", "N", "N", "Ga", "Ga", "Ga", "W", "Ir", "Ir", "Ir", "Ir", "Ir", "Ir", "W", "Ir", "Ir", "Ir", "W", "Ir", "Ir", "Ir", "W", "Ir", "Ir", "Ir", "W"], "cartesian_positions_angstrom": [[-3.15, 1.808, -13.922], [-0.776, 3.158, -13.926], [-3.168, -0.912, -13.927], [-0.784, 0.461, -13.927], [0.001, 1.819, -11.796], [-0.009, 4.54, -11.707], [-2.358, 3.178, -11.721], [-2.36, 0.444, -11.707], [-3.145, 1.818, -9.772], [-1.573, -0.91, -9.736], [-3.145, 1.817, -7.893], [-1.573, 4.54, -7.872], [-0.0, 1.816, -7.867], [-3.201, -0.027, -7.316], [-1.521, 2.69, -7.315], [-4.714, -2.662, -7.316], [-3.138, 0.006, -5.422], [0.002, -0.009, -5.422], [-1.582, 2.728, -5.421], [-4.718, -0.908, -4.77], [-1.572, 4.54, -4.758], [-3.146, 1.816, -4.755], [-4.718, -0.908, -2.798], [-1.573, 4.54, -2.798], [-3.145, 1.816, -2.798], [-3.145, 0.0, -2.226], [0.0, 0.0, -2.226], [-1.573, 2.724, -2.226], [-3.145, 0.0, -0.334], [0.0, 0.0, -0.334], [-1.573, 2.724, -0.334], [-4.718, -0.908, 0.334], [-1.573, 4.54, 0.334], [-3.145, 1.816, 0.334], [-4.718, -0.908, 2.3], [-1.573, 4.54, 2.3], [-3.145, 1.816, 2.3], [-3.145, 0.0, 2.872], [0.0, 0.0, 2.872], [-1.573, 2.724, 2.872], [-3.145, 0.0, 4.774], [0.0, 0.0, 4.76], [-1.573, 2.724, 4.771], [-4.719, -0.915, 5.428], [-1.565, 4.543, 5.428], [-3.151, 1.821, 5.428], [-0.002, 1.802, 7.393], [-3.156, 1.826, 7.393], [-1.559, 4.546, 7.393], [-3.145, 0.001, 7.936], [-1.572, 2.725, 7.948], [-0.0, 0.001, 8.01], [-3.145, 0.002, 9.798], [-1.572, 2.725, 9.823], [-4.718, -2.723, 9.979], [-4.706, -0.843, 10.562], [-1.634, -0.928, 10.563], [-3.095, 1.776, 10.562], [-4.722, 2.72, 12.985], [-2.406, 1.382, 13.019], [-2.31, -1.346, 13.014], [-4.72, -0.062, 13.018], [-3.152, 2.725, 15.207], [-0.78, 4.081, 15.207], [-0.797, 1.348, 15.21], [-3.15, -0.012, 15.111], [-2.361, 1.357, 17.409], [-2.36, 4.068, 17.405], [-0.012, 2.715, 17.405], [-4.721, 2.717, 17.39], [-0.793, 1.368, 19.616], [-0.797, 4.066, 19.618], [-3.136, 2.718, 19.617], [-3.151, -0.012, 19.602], [-2.358, 1.358, 21.815], [-2.359, 4.073, 21.82], [-0.008, 2.717, 21.82], [-4.716, 2.725, 21.818]]}}], "notes_on_the_results": {"notes": ["the search could add or remove atoms at the chemical potentials given, as if from a reservoir, and the interface energy includes what that gained; had the two crystals been their only source, with pure elements left over or the alloy's proportions shifted, the same cells would give 2.17 J/m², or less if those elements reacted in turn"]}, "run_times": ["structure search with the learned potential PET-MAD (78 atoms): 391 s on 16 vCPUs (AMD EPYC).", "r²SCAN relaxation in our DFT code (78 atoms): 304 s on 16 vCPUs (AMD EPYC).", "r²SCAN single point in our DFT code (78 atoms): 250 s on 16 vCPUs (AMD EPYC)."]}